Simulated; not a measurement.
{"material": "amorphous Si₇₈La₂₂ oxynitride with 12% N", "family": "silicate, aluminate and oxynitride glasses", "design": {"Al": 0, "Mg": 0, "Sr": 0, "La": 22, "Y": 0, "Sc": 0, "Ta": 0, "Ti": 0, "nitrogen": 12}, "nominal_atomic_percent": {"Si": 28.03, "La": 7.91, "O": 56.38, "N": 7.69}, "method": "A learned potential (a NEP fitted to r²SCAN) cooled 16 melts of about 398 atoms from 4016 K at 7 K/ps in LAMMPS. Anions were kept from pairing in the melts, and any percentage of N in the name is of the anions. The densities and neighbours are the potential's, at 300 K, over the 16 that stayed amorphous. The mean coordination counts the anions around a cation, which lie within 3.2 Å of La and 2.1 Å of Si, or 0.1 Å more for nitrogen. The neighbours are counted in the same way. The rest are means over small cells, which the potential quenched faster. r²SCAN in the DFT code relaxed the atoms without spin, in a cell whose volume the potential had set, and HSE06 was run on the result. A gap lies between a cell's highest filled and lowest empty levels at Γ, so tail and defect states count. The formation energy is from the elements' crystals and O₂ and N₂ molecules, with no correction. The quench is many orders of magnitude faster than any real melt's, and the glass has no hydrogen or pores, so a deposited film may be denser or lighter. This composition may crystallise, unmix or lose nitrogen when it is really melted.", "check_against_measurements": {"summary": "This method's density was compared with 56 measurements on bulk silicate, aluminate and oxynitride glasses, of which 23 were new after the potential's last refit. It was 4% low on average and 11% low at worst, in the only glass with Ta, and a change between two glasses was off by 3.7% (root mean square). Only one glass had Ti, and every one with nitrogen also had Mg, Sr, Sc, Y or La. The number density is the same quantity over the known mean mass, so it has the same errors. No deposited film was compared, and nor was any gap, formation energy or coordination number.", "properties": {"density": {"bar": "met", "least_change_taken_as_resolved": "8%"}, "number density": {"bar": "met", "least_change_taken_as_resolved": "8%"}}}, "density_g_per_cm3": {"mean": 3.322, "standard_error": 0.011}, "atoms_per_nm3": {"mean": 69.117, "standard_error": 0.216}, "mean_coordination": {"mean": 4.609, "standard_error": 0.007}, "formation_energy_ev_per_atom": {"mean": -2.827, "standard_error": 0.007}, "r2scan_gap_ev": {"mean": 3.774, "standard_error": 0.154}, "hse06_gap_ev": {"mean": 4.908, "standard_error": 0.17}, "each_glass_density_g_per_cm3": [3.329, 3.264, 3.303, 3.261, 3.329, 3.221, 3.354, 3.307, 3.339, 3.372, 3.337, 3.354, 3.408, 3.315, 3.311, 3.343], "neighbours": {"La": {"O": {"number": 6.01, "distance_angstrom": 2.579}, "N": {"number": 0.751, "distance_angstrom": 2.649}}, "Si": {"O": {"number": 3.334, "distance_angstrom": 1.637}, "N": {"number": 0.669, "distance_angstrom": 1.717}}}, "small_cells": {"asked": 6, "relaxed": 6, "with_hse06": 6, "whose_relaxation_ended_early": 0, "with_crystalline_order": 0}, "run_times": ["a learned potential's quench at 7 K/ps in LAMMPS, 4 melts to a run, 4 runs (398 atoms): 4,233 to 5,279 s each on 4 vCPUs (AMD EPYC).", "a learned potential's quench of 6 small cells in LAMMPS (78 atoms): 196 s on 4 vCPUs (AMD EPYC).", "r²SCAN relaxation, 6 runs (78 atoms): 27 to 103 s each on 16 vCPUs (Intel Xeon).", "r²SCAN single point, 6 runs (78 atoms): 8 to 17 s each on 16 vCPUs (Intel Xeon).", "HSE06 single point, 6 runs (78 atoms): 17 to 45 s each on 16 vCPUs (Intel Xeon)."]}